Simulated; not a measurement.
{"formula": "Ru2SbAs3", "space_group": "Pm", "property": "Seebeck coefficient against doping and temperature", "of": {"carriers": "electrons"}, "method": {"name": "Boltzmann equation at a constant relaxation time, on r²SCAN's bands with spin–orbit coupling", "program": "The DFT code and BoltzTraP2 26.3.1", "known_error": "In our tests on 18 doped crystals with gaps under 1 eV in r²SCAN, it missed 76 measured coefficients by 24 μV/K in the median, and nine in ten by under 100."}, "notes": ["BoltzTraP2 interpolated the bands from 632 k-points that symmetry leaves distinct, and misses further points near the edges by about 1 meV.", "Each mass is that of one parabolic band with as many electrons and the same conductivity or Seebeck coefficient. Those are of the electrons alone, and count the undoped crystal's own among them.", "The values without an axis are for grains of all orientations side by side. In so low a symmetry the axes are the conductivity's principal ones, which are found anew at each doping and temperature.", "While one sign of carrier conducts, the coefficient depends on how the relaxation time changes with energy, and not on its length. The second set of values has scattering in proportion to the density of states, which in doped crystals missed measurements by more, nearly always falling short, and sometimes had the wrong sign.", "Doping only moves the Fermi level in the static crystal's bands, which is crude at 10²¹ per cm³. Phonon drag and polarons are left out, and whether the crystal can be so doped or so heated isn't calculated."], "caution": "Some of these results are doubtful; see the notes after them.", "structure": {"cell": {"a": 5.574, "b": 3.062, "c": 6.343, "beta": 91.31}, "sites": [["Ru", "1a", 0, 0, 0], ["Ru", "1b", 0.4808, 0.5, 0.5174], ["Sb", "1a", 0.8241, 0, 0.3741], ["As", "1a", 0.1773, 0, 0.6515], ["As", "1b", 0.3205, 0.5, 0.1421], ["As", "1b", 0.6666, 0.5, 0.8766]], "relaxed_in": "r²SCAN", "starting_structure": "a calculated one from the Open Quantum Materials Database"}, "values": {"net_doping_per_cm3": [1e+18, 1e+19, 1e+20, 1e+21], "seebeck_coefficient_microvolt_per_K": {"300 K": [-525, -343, -163, -59], "600 K": [41, -204, -251, -107], "900 K": [27, -13, -222, -145]}, "seebeck_coefficient_with_scattering_by_density_of_states_microvolt_per_K": {"300 K": [-440, -273, -116, -21], "600 K": [24, -162, -184, -51], "900 K": [-18, -44, -169, -80]}, "seebeck_coefficient_by_axis_microvolt_per_K": {"best conducting": {"300 K": [-522, -335, -155, -53], "600 K": [42, -250, -237, -115], "900 K": [43, -35, -235, -155]}, "second": {"300 K": [-533, -347, -168, -63], "600 K": [-77, -280, -261, -98], "900 K": [-78, -115, -263, -134]}, "third": {"300 K": [-508, -363, -183, -63], "600 K": [176, 31, -268, -109], "900 K": [122, 137, -104, -146]}}, "conductivity_over_relaxation_time_1e18_per_ohm_m_s": {"300 K": [0.037, 0.37, 3.6, 34], "600 K": [0.48, 0.58, 3.5, 33], "900 K": [2.6, 2.6, 4.1, 31]}, "conductivity_over_relaxation_time_by_axis_1e18_per_ohm_m_s": {"best conducting": {"300 K": [0.058, 0.57, 5.5, 43], "600 K": [0.59, 0.76, 4.9, 42], "900 K": [2.9, 2.9, 5.2, 41]}, "second": {"300 K": [0.041, 0.41, 4.1, 42], "600 K": [0.45, 0.62, 4.2, 41], "900 K": [2.5, 2.6, 4.9, 38]}, "third": {"300 K": [0.012, 0.12, 1.3, 17], "600 K": [0.39, 0.35, 1.5, 16], "900 K": [2.3, 2.2, 2.3, 15]}}, "undoped_seebeck_coefficient_microvolt_per_K": {"300 K": 174, "600 K": 75, "900 K": 31}, "undoped_seebeck_coefficient_with_scattering_by_density_of_states_microvolt_per_K": {"300 K": 302, "600 K": 48, "900 K": -15}, "undoped_seebeck_coefficient_by_axis_microvolt_per_K": {"best conducting": {"300 K": 190, "600 K": 98, "900 K": 53}, "second": {"300 K": 41, "600 K": -43, "900 K": -74}, "third": {"300 K": 306, "600 K": 172, "900 K": 119}}, "undoped_conductivity_over_relaxation_time_1e18_per_ohm_m_s": {"300 K": 0.0071, "600 K": 0.48, "900 K": 2.6}, "undoped_conductivity_over_relaxation_time_by_axis_1e18_per_ohm_m_s": {"best conducting": {"300 K": 0.0094, "600 K": 0.6, "900 K": 2.9}, "second": {"300 K": 0.0065, "600 K": 0.45, "900 K": 2.5}, "third": {"300 K": 0.0054, "600 K": 0.4, "900 K": 2.3}}, "undoped_carriers_of_each_sign_per_cm3": {"300 K": 7.3e+16, "600 K": 5.9e+18, "900 K": 3.7e+19}, "fermi_level_above_the_conduction_band_bottom_eV": {"300 K": [-0.09, -0.03, 0.05, 0.23], "600 K": [-0.15, -0.11, 0.01, 0.21], "900 K": [-0.14, -0.13, -0.05, 0.18]}, "conductivity_mass_in_electron_masses": {"300 K": [0.76, 0.77, 0.78, 0.83], "600 K": [0.8, 0.8, 0.81, 0.85], "900 K": [0.84, 0.84, 0.84, 0.9]}, "seebeck_mass_in_electron_masses": {"300 K": [1.4, 1.4, 1.5, 2.0], "600 K": [1.6, 1.6, 1.6, 2.0], "900 K": [1.8, 1.8, 1.8, 1.9]}, "highest_power_factor_over_relaxation_time_1e10_W_per_m_K2_s": {"300 K": 12, "600 K": 38, "900 K": 66}, "doping_at_that_power_factor_per_cm3": {"300 K": 1e+21, "600 K": 1e+21, "900 K": 1e+21}, "seebeck_coefficient_at_that_power_factor_microvolt_per_K": {"300 K": -59, "600 K": -107, "900 K": -145}, "with_a_coefficient_of_at_least_100_microvolt_per_K": {"highest_power_factor_over_relaxation_time_1e10_W_per_m_K2_s": {"300 K": 10}, "doping_at_that_power_factor_per_cm3": {"300 K": 2e+20}, "seebeck_coefficient_at_that_power_factor_microvolt_per_K": {"300 K": -119}}, "gap_of_these_bands_eV": 0.3}, "ground_state": {"method": "r²SCAN", "program": "dft", "energy_above_hull_meV_per_atom": 41, "magnetic_order": "none"}, "notes_on_the_results": {"notes": ["The undoped crystal's own electrons and holes change the coefficient by 10 μV/K or more up to 10¹⁸ per cm³ at 300 K, up to 10¹⁹ at 600 K and up to 10²⁰ at 900 K, and the second set's often at heavier doping and lower temperature too. Those values, of which some even have their sign reversed, hang on the gap, and on giving electrons and holes the same relaxation time. r²SCAN usually makes a gap too narrow. HSE06 gives these bands a gap of 0.64 eV.", "The bands have a gap of 0.30 eV, against a gap of 0.32 eV without spin–orbit coupling.", "Within 0.3 eV of their bottom, the conduction bands have minima at a point near k = (0, 0.25, 0) (2 valleys, in one spin–orbit branch), at a point near k = (0, 0.26, 0) (2 valleys, in one spin–orbit branch, 0.02 eV higher), at a point near k = (0.5, 0.3, −0.5) (2 valleys, in one spin–orbit branch, 0.16 eV higher) and at a point near k = (0.5, 0.3, −0.5) (2 valleys, in one spin–orbit branch, 0.18 eV higher). Here k is in the reciprocal axes of the conventional cell. Valleys with a barrier of under 15 meV between them count as one. Where the coupling parts the spins, a valley that is named for a point may lie beside it.", "The undoped values hang on the gap, and the coefficient above all on the assumption that electrons and holes have the same relaxation time. At 900 K the two sets disagree even in its sign, so the bands alone don't settle it. At 300 K they hold only for a perfect crystal, since a real one's defects can outnumber so few carriers.", "The highest power factor is sought among the dopings of 10¹⁷ to 10²¹ per cm³ that give the coefficient the carriers' own sign, and leave the Fermi level within 0.5 eV of the gap. At 300, 600 and 900 K it is still rising at one of those limits. At 300 K its coefficient is under 100 μV/K in size, so the carriers' own conduction of heat would leave a poor thermoelectric.", "The remaining notes are on the crystal's structure and ground state.", "In r²SCAN, a gap as narrow as this crystal's is often half the real one, or less."]}, "run_times": {"this_property": ["r²SCAN+SOC single point with band energies, 3 runs (6 atoms, 168 k-points): from 23 s (bands at 104 k-points) to 36 s (bands at 300 k-points) on 16 vCPUs (Intel Xeon), summing to 91 s.", "BoltzTraP2, band interpolation and Boltzmann transport (6 atoms, 14 bands, 632 irreducible k-points): 13 s on 4 vCPUs (AMD EPYC).", "BoltzTraP2, band interpolation and search for valleys (6 atoms, 14 bands, 632 irreducible k-points): 8 s on 4 vCPUs (AMD EPYC).", "Together these used 26 vCPU-minutes."]}}